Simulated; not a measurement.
{"step": "CF2O* → CFO* + F*", "face": "Rh(211)", "about": "Part of a network of reactions for the thermal atomic layer deposition of Rh on itself. The slab was cut from the crystal at rev-vdW-DF2's lattice (a = 3.811 Å), and is 8.4 Å thick, with its lowest 50% of atoms held. It has (111) terraces three atoms wide, between (100) steps. In rev-vdW-DF2's tests of this slab with Cl, CO and an adatom, a finer k-mesh than the energies' moved an energy of adsorption by up to 0.02 eV (1.3%), a wider cell (where the site was the same) by 0.006 eV (0.4%), and more held layers by 0.03 eV (1.7%), where the percentages are of those energies' mean size. The clean slab has no moment in rev-vdW-DF2, but r²SCAN+rVV10 has a magnetic state that is 2 meV an atom lower, which isn't used.", "method": "Plane-wave PAW DFT in our DFT code. rev-vdW-DF2 made the structures and vibrations, from starts that learned potentials proposed, and r²SCAN+rVV10, optB88-vdW and RPBE are single points on those structures. optB88-vdW is close kin to rev-vdW-DF2, so their agreement shows little, and RPBE has no dispersion, so it binds large fragments too weakly. A star marks what is adsorbed. Each fragment is alone in its cell on a clean face, where a film that grows is crowded and rough. Energies are electronic, with no zero-point energy unless they say so. The slab is Rh72, with its lowest 36 atoms held, in a cell of 1.07 nm² by 25 Å, with a dipole correction. Its k-mesh is 2×2 shifted for structures and 3×3 for energies, which are extrapolated from a Gaussian smearing of 0.2 eV. Each energy had a search for lower electronic states. rev-vdW-DF2's also tested for a magnet, and the other methods have spin only where it found one. Wavenumbers are with the slab held still, so by the reduced mass the stretch of a bond to one of its atoms is too low, by up to about half where that atom is much the lighter. Reactants and products are each at their lowest found, and apart, from runs that aren't among those timed here. Free molecules and solids were relaxed in rev-vdW-DF2 too, in cells and meshes of their own, and each method has one cutoff for them and the slab. Atoms count as bonded within 1.22 times the sum of their covalent radii plus 0.1 Å, and hollows of different stacking aren't told apart.", "search": "The learned potential PET-MAD began 18 scans and 40 guesses with the bonds half made, and refined the lowest, which it also tried at 24 other places. Another learned potential climbed from 32 copies of the lowest tops. DFT tried 3 of the lowest paths, and a lower one may exist. Moves between sites and conformers are taken to be faster than the step. One calculator jumped between all these structures, which is the likely cause of any warning on its trajectory's energy.", "known_errors": ["Against 15 barriers of small molecules on Ru, Rh, Ir and NiAl, derived from measurements (three are those of functionals that match molecular beams, one of them RPBE), the mean absolute error was 0.41 eV (46% of the mean size) in rev-vdW-DF2, 0.50 (55%) in r²SCAN+rVV10, 0.35 (39%) in optB88-vdW and 0.16 (18%) in RPBE. On average rev-vdW-DF2 put the 7 from the gas 0.56 eV (77%) too low, the 5 splittings on the surface 0.29 eV (31%) too low and the 3 recombinations 0.28 eV (22%) too high. In rev-vdW-DF2, 29 differences between them of over 0.2 eV (0.87 on average) were 58% off, and 86% had the right sign. So rev-vdW-DF2 missed our pass mark (0.2 eV and 25%, with differences under 50% off and 85% right in sign). RPBE met it. Trends between faces are barely tested. No measured case had a halogen, a precursor or a large ligand, or was on Mo or a silicide.", "A random 162 steps were searched again on PET-MAD alone, about three times as hard and from another seed. In rev-vdW-DF2 its top was over 0.1 eV lower (about 14% of a typical barrier) in 24, and that much higher in 11. Only 10 of the lower ones were converged saddles that lead to the products, and those were at most 0.5 eV lower.", "As a test of the program alone, VASP made r²SCAN+rVV10 single points on the same structures for 1099 steps of smaller fragments without spin. Its barriers differed from our DFT code's by a mean 0.004 eV (0.6% of their mean size), and by at most 0.03."], "outcome": "The top is a saddle that was converged on DFT's forces, with a negative curvature along its mode. DFT relaxations from its two sides gave the structures before and after it. Those could stop at 0.05 eV/Å, so either may be a shelf and no true minimum.", "top_above_the_reactants_eV": {"rev-vdW-DF2": 0.23, "r²SCAN+rVV10": 0.26, "optB88-vdW": 0.21, "RPBE": 0.16, "range": "0.10 eV, 47% of their mean size (0.05 eV without RPBE)"}, "top_above_the_free_molecule_eV": {"rev-vdW-DF2": -0.63, "r²SCAN+rVV10": -0.9, "optB88-vdW": -0.7, "RPBE": 0.12, "range": "1.02 eV, 174% of their mean size (0.27 eV without RPBE)", "signs": "differ, but only by RPBE's"}, "reaction_energy_eV": {"rev-vdW-DF2": -1.0, "r²SCAN+rVV10": -1.05, "optB88-vdW": -1.04, "RPBE": -1.2, "range": "0.20 eV, 19% of their mean size (0.05 eV without RPBE)", "signs": "agree"}, "rates": {"about": "By transition-state theory, at kT/h over the highest in free energy of the top and the two sides, with no tunnelling, diffusion or count of equivalent paths. Where two fragments meet, a constant is per site, and is to be multiplied by both coverages. The adsorbate's atoms vibrate harmonically on a rigid slab, with imaginary modes and those under 50 cm⁻¹ raised to that, which understates the entropy of what is loosely bound.", "°C": [200, 300, 400], "forward": {"rev-vdW-DF2_zero_point_change_to_the_top_eV": -0.04, "rev-vdW-DF2_prefactor_over_the_top_at_300_°C_per_s": "9.2e+12", "log10_rate_constant_per_s": {"rev-vdW-DF2": [10.8, 11.2, 11.5], "r²SCAN+rVV10": [10.5, 11.0, 11.3], "optB88-vdW": [11.0, 11.4, 11.7], "RPBE": [11.6, 11.9, 12.1], "range": [1.1, 0.9, 0.8], "range_without_RPBE": [0.5, 0.4, 0.4]}}, "backward": {"rev-vdW-DF2_zero_point_change_to_the_top_eV": -0.01, "rev-vdW-DF2_prefactor_over_the_top_at_300_°C_per_s": "1.3e+12", "log10_rate_constant_per_s": {"rev-vdW-DF2": [-1.0, 1.3, 2.9], "r²SCAN+rVV10": [-1.8, 0.7, 2.4], "optB88-vdW": [-1.2, 1.2, 2.8], "RPBE": [-2.3, 0.2, 2.0], "range": [1.3, 1.1, 0.9], "range_without_RPBE": [0.8, 0.6, 0.5]}}, "from_the_gas": {"about": "Of an ideal gas that is trapped at every collision, and then either leaves or takes this step, on 15 sites a nm².", "collisions_per_site_and_s_at_10_Pa": [9900.0, 9000.0, 8300.0], "log10_chance_per_collision": {"rev-vdW-DF2": [0.0, 0.0, -0.1], "r²SCAN+rVV10": [0.0, 0.0, 0.0], "optB88-vdW": [0.0, 0.0, 0.0], "RPBE": [-5.6, -5.3, -5.0], "range": [5.6, 5.3, 5.0], "range_without_RPBE": [0.0, 0.0, 0.1]}}}, "in_rev-vdW-DF2": {"apart": {"CF2O*": "O to 2 Rh; C to 1 Rh", "F*": "F to 2 Rh", "CFO*": "O to 1 Rh; C to 1 Rh"}, "along_the_path": {"before": {"eV_against_the_top_on_the_structures_mesh": -0.21, "parting_C2–F3_Å": 1.39, "bonded": "O to 1 Rh; C to 1 Rh"}, "top": {"eV_against_the_top_on_the_structures_mesh": 0.0, "parting_C2–F3_Å": 1.64, "bonded": "O to 1 Rh; C to 1 Rh; F to 1 Rh"}, "after": {"eV_against_the_top_on_the_structures_mesh": -0.54, "parting_C2–F3_Å": 3.1, "bonded": "O to 1 Rh; C to 1 Rh; F to 1 Rh"}}, "at_the_top": {"bonds_to_the_slab_Å": {"O1–Rh(s)": [2.07], "C2–Rh(s)": [2.03], "F3–Rh(s)": [2.24]}, "own_bonds_Å": {"O1–C2": 1.28, "C2–F3": 1.64, "C2–F4": 1.35}, "bader_charge_e": -0.72, "bader_charges_e": {"O1": -1.04, "C2": 1.49, "F3": -0.56, "F4": -0.62}, "work_function_eV": {"clean": 5.15, "with_it": 5.78}, "d_band_centre_of_the_bonded_atoms_when_clean_eV": -1.69, "largest_move_of_a_slab_atom_Å": 0.08, "wavenumbers_cm-1": "207i 89 97 135 190 304 324 417 562 706 1016 1272", "structure_Å": "O1 0.00 0.00 1.98; C2 0.58 -1.12 1.79; F3 -0.58 -2.25 1.53; F4 1.19 -1.65 2.87; Rh(s) -0.42 0.62 0.05; Rh(s) 1.65 -1.15 0.06; Rh(s) -0.76 -1.98 -0.68"}}, "notes": ["No barrier was sought between the gas and its adsorbed state."], "run_times": ["a search for a fragment's poses with the learned potential PET-MAD (76 atoms): 484 s on 16 vCPUs (AMD EPYC).", "a search for a step's saddles with the learned potential PET-MAD (76 atoms): 1,019 s on 16 vCPUs (Intel Xeon).", "rev-vdW-DF2 search for a saddle and its ends in our DFT code, with the learned potential PET-MAD choosing the steps (76 atoms): 1,955 s on 16 vCPUs (Intel Xeon).", "rev-vdW-DF2 relaxation of a slab in our DFT code (72 atoms): 34 s on 16 vCPUs (AMD EPYC).", "rev-vdW-DF2 single point on a slab in our DFT code, with a search for lower electronic states, 3 runs (72 to 76 atoms): 25 to 1,052 s each on 16 vCPUs (AMD EPYC, Intel Xeon).", "r²SCAN+rVV10 single point on a slab in our DFT code, with a search for lower electronic states, 2 runs (72 to 76 atoms): 122 to 173 s each on 16 vCPUs (AMD EPYC).", "optB88-vdW single point on a slab in our DFT code, with a search for lower electronic states, 2 runs (72 to 76 atoms): 38 to 50 s each on 16 vCPUs (AMD EPYC).", "RPBE single point on a slab in our DFT code, with a search for lower electronic states, 2 runs (72 to 76 atoms): 29 to 40 s each on 16 vCPUs (AMD EPYC).", "searches for saddles and their ends with a learned potential, and not DFT (76 atoms): 8 s on one shared H100.", "rev-vdW-DF2 force constants of an adsorbate by finite differences in our DFT code (76 atoms): 588 s on 16 vCPUs (Intel Xeon)."]}